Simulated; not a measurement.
{"formula": "C6H14N8O4", "space_group": "P2_1/c", "property": "effective masses", "method": {"name": "r²SCAN+rVV10 without spin–orbit coupling or phonons, as the bare bands' conductivity masses, averaged over each edge's carriers at 300 K", "program": "The DFT code and BoltzTraP2 26.3.1"}, "notes": ["A carrier's mass is the harmonic mean over directions.", "The distance to the next band is the least at one k-point, among the states within 0.1 eV of the edge.", "Values are capped at 50 mₑ. A heavier mass is only rough, and the interpolation's noise can make it far too light.", "Coordinates of k are in the reciprocal axes of the conventional cell.", "The remaining notes are on the crystal's structure and ground state.", "In a crystal of molecules, the gap in r²SCAN+rVV10 was typically 35 to 45% narrower than by G₀W₀ in our tests."], "caution": "The crystal's structure or ground state is in some doubt; see the notes after the results.", "structure": {"cell": {"a": 3.693, "b": 11.872, "c": 12.836, "beta": 107.19}, "sites": [["C", "4e", 0.042, 0.0769, 0.4665], ["C", "4e", 0.0561, 0.5417, 0.9356], ["C", "4e", 0.2642, 0.1158, 0.1556], ["H", "4e", 0.0233, 0.2651, 0.1758], ["H", "4e", 0.1327, 0.1745, 0.2903], ["H", "4e", 0.2106, 0.2158, 0.0205], ["H", "4e", 0.3035, 0.5093, 0.7693], ["H", "4e", 0.264, 0.1031, 0.8043], ["H", "4e", 0.3779, 0.0793, 0.0144], ["H", "4e", 0.3012, 0.6287, 0.6202], ["O", "4e", 0.0944, 0.1694, 0.4265], ["O", "4e", 0.1271, 0.9077, 0.358], ["N", "4e", 0.1427, 0.1921, 0.2129], ["N", "4e", 0.2694, 0.1372, 0.0547], ["N", "4e", 0.3839, 0.4838, 0.7026], ["N", "4e", 0.5034, 0.5675, 0.6427]], "relaxed_in": "r²SCAN+rVV10", "starting_structure": "a measured one from the Crystallography Open Database"}, "values": {"electron_mass_mₑ": 3.8, "electron_masses_by_direction_mₑ": {"along a": 1.3, "normal to the ab plane": "over 50", "along b": "over 50"}, "electron_density_of_states_mass_mₑ": 7.5, "effective_density_of_conduction_states_at_300_K_per_cm3": 5.1e+20, "conduction_bottom_at": "Γ", "distance_to_the_next_conduction_band_eV": 0.0, "hole_mass_mₑ": 4.9, "hole_masses_by_direction_mₑ": {"along c": 3.2, "along b": 3.4, "normal to the bc plane": "over 50"}, "hole_density_of_states_mass_mₑ": 8.1, "effective_density_of_valence_states_at_300_K_per_cm3": 5.7e+20, "valence_top_at": "zone-boundary point k = (0.5, 0, −1)", "distance_to_the_next_valence_band_eV": 0.0}, "ground_state": {"method": "r²SCAN+rVV10", "program": "dft", "energy_above_hull_meV_per_atom": 181, "magnetic_order": "none"}, "notes_on_the_results": {"notes": ["Electrons, whose edge lies at Γ: 1.27 mₑ along a, 110 normal to the ab plane and 950 along b, with a harmonic mean of 3.75. Their density-of-states mass, with all bands and valleys, is 7.47 mₑ. At the edge's own wavevector, the next band lies 0.01 eV higher. Among the states within 0.1 eV of the edge, that vertical distance falls to zero.", "Holes, whose edge lies at the zone-boundary point k = (0.5, 0, −1): 3.18 mₑ along c, 3.37 along b and 170 normal to the bc plane, with a harmonic mean of 4.86. Their density-of-states mass, with all bands and valleys, is 8.07 mₑ. At the edge's own wavevector, the next band lies 0.20 eV lower. Among the states within 0.1 eV of the edge, that vertical distance falls to zero.", "The remaining notes are on the crystal's structure and ground state.", "Its volume ends 7% smaller and its cell's a ends 10% shorter than in the measured structure from which it began. The calculation leaves out thermal and zero-point expansion."], "on_the_method": {"known_error": "We have no test on crystals of molecules or on bands as narrow as its electrons' and holes', whose masses depend strongly on the functional, and whose real carriers often hop as small polarons."}}, "run_times": {"this_property": ["r²SCAN+rVV10 single point with band energies, 7 runs (64 atoms, 20 k-points): from 8 s (bands at 1 k-point) to 78 s (bands at 320 k-points) on 16 vCPUs (AMD EPYC), summing to 4.0 min.", "BoltzTraP2, band interpolation and Boltzmann transport (64 atoms, 6 bands, 523 irreducible k-points): 16 s on 4 vCPUs (AMD EPYC).", "Together these used 65 vCPU-minutes."]}}